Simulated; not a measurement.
{"formula": "HgSb2", "space_group": "Cmcm", "property": "optical response and colour of a metal", "method": {"name": "r²SCAN+rVV10", "program": "dft", "known_error": "In our tests on 21 metals, its reflectance near 633 nm missed the measured one by 4 percentage points in the median, but by 19 to 28 in copper, TiN and AuAl₂, and in an earlier test by 38 in VN."}, "notes": ["The spectrum is that of independent particles, without local fields or spin–orbit coupling. The free electrons' damping isn't calculated, but taken as 0.1 eV. The transitions between bands are smeared by 0.1 eV, and their lifetimes, which would smooth peaks and dips, are left out.", "A reflectance is a flat surface's at normal incidence, and the colour is that of its mirror reflection in daylight. They and ε are means over polarisations. The film is free-standing and has that mean ε, and the sunlight is AM1.5G. The sphere is far smaller than the wavelength, and a value for a range is a mean over photon energy.", "The lowest plasmon is taken as the first energy at which ε₁ rises through zero with an ε₂ under 2, or under 5 if that zero is sharp. The strongest peak of energy loss can lie far higher. Over 8 eV ε₁ often grazes zero, so the plasmon can be many eV wide, and another zero could have counted. Its energy hasn't been tested against measurement."], "caution": "The crystal's structure or ground state is in some doubt; see the notes after the results.", "structure": {"cell": {"a": 4.237, "b": 13.432, "c": 6.02}, "sites": [["Hg", "4c", 0, 0.1624, 0.25], ["Sb", "4c", 0, 0.4874, 0.25], ["Sb", "4c", 0, 0.8392, 0.25]], "relaxed_in": "r²SCAN+rVV10", "starting_structure": "a calculated one from the Alexandria database"}, "values": {"unscreened_plasma_energy_of_free_electrons_eV": 6.29, "least_unscreened_plasma_energy_over_polarisations_eV": 3.5, "polarisation_of_plasmon_and_onset": "along c", "lowest_plasmon_eV": 13.16, "interband_onset_eV": null, "reflectance_percent": {"450 nm": 75, "550 nm": 75, "633 nm": 72, "650 nm": 71}, "permittivity_at_633_nm": {"ε1": -5.7, "ε2": 35}, "interband_ε2": {"0.5 eV": 49, "0.75 eV": 26, "1 eV": 28, "1.25 eV": 35, "1.5 eV": 36, "2 eV": 35, "3 eV": 13, "5 eV": 3.0}, "plasmonic_quality_−ε1/ε2_at_633_nm": 0.17, "colour_CIELAB": {"L*": 89, "a*": -2, "b*": -1, "C*": 2}, "sunlight_absorbed_by_an_opaque_piece_percent": 27, "daylight_through_a_10_nm_film_percent": 11, "width_of_hyperbolic_range_eV": 0.0, "absorption_of_a_small_sphere_in_water_um2_per_um3": {"400 to 700 nm": 7.5, "700 to 1350 nm": 2.2}, "mean_interband_ε2_from_800_to_2500_nm": 32}, "ground_state": {"method": "r²SCAN+rVV10", "program": "dft", "energy_above_hull_meV_per_atom": 56, "magnetic_order": "none"}, "notes_on_the_results": {"notes": ["The free electrons' plasma energy is 6.29 eV (3.6 along a, 3.5 along b and 9.7 along c). The plasmon is given for light polarised along c, where the crystal conducts best. With the transitions between bands, the lowest plasmon lies at 13.16 eV, where that polarisation's ε₁ rises through zero and ε₂, with the free electrons' part, is 0.84.", "Up to 8 eV, the mean ε₂ of the transitions between bands has a local peak of 36 at 1.4 eV. For light polarised along c, the ε₂ of the transitions between bands is already over 1 at 0.3 eV, the lowest energy that is looked at, so no onset is given. A clear window, in which it stays under 1 just above the plasmon, is looked for only where the plasmon lies under 5 eV.", "At 633 nm, by axis, ε is 5.7 + 47i along a, 4.5 + 44i along b and −27 + 13i along c. Depending on the polarisation, it reflects 65% along a, 64% along b and 86% along c, a contrast of 22 points.", "The absorption of a small sphere of it in water has no strong, clear peak between 0.5 and 5 eV, but rises to 167 μm² per μm³ by 5 eV. The sphere's plasmon needs ε₁ near −3.5 and a small ε₂.", "From 0.65 eV to 2.06 eV, ε₁ is negative for one polarisation and positive for another. But to count as hyperbolic it has to be larger in size than ε₂ in both, and no such range is 0.05 eV wide. Within that stretch it comes nearest at 0.96 eV, where ε is 30 + 30i along a, 16 + 35i along b and −101 + 29i along c.", "The remaining notes are on the crystal's structure and ground state.", "Another structure of this formula, one from Alexandria in space group P-3m1, lies 14 meV per atom below the crystal."]}, "run_times": {"this_property": ["r²SCAN+rVV10 single point with independent-particle optics (6 atoms, 420 k-points, 98 bands, k·p interpolation between the k-points): 1.8 min on 4 vCPUs (AMD EPYC)."]}}